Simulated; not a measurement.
{"formula": "MgAl2O4", "space_group": "Fd-3m", "property": "the band gap in LAK, TASK, mTASK or HLE17, semilocal stand-ins for a hybrid", "method": {"name": "a meta-GGA made for gaps, starting from the crystal as relaxed in r²SCAN", "program": "VASP 6.6.1", "settings": {"functional": "TASK"}, "run_in": "TASK", "in_general": "Each meta-GGA is self-consistent on the ground state's structure and magnetic order, without spin–orbit coupling. In our tests against measured gaps, mean errors for s–p semiconductors and wide-gap insulators were: TASK +0.1 and −0.5 eV, mTASK +0.4 and +0.5, LAK −0.2 and −2.4, HLE17 −0.3 and −1.7, and r²SCAN −0.6 and −2.5. All were low for oxides with empty d shells, and TASK averaged −0.7 in oxides and fluorides. VASP gives the levels, and our own scripts find the band edges. Any check in GPAW calls Libxc through a wrapper of our own for LAK and HLE17, and makes some of its PAW files afresh."}, "values": {"band_gap_in_TASK_in_eV": 7.88, "excess_of_the_least_direct_gap_over_the_band_gap_in_TASK_in_eV": 0.01}, "structure": {"origin_choice": 2, "cell": {"a": 8.084}, "sites": [["Mg", "8a", 0.125, 0.125, 0.125], ["Al", "16d", 0.5, 0.5, 0.5], ["O", "32e", 0.2636, 0.2636, 0.2636]], "relaxed_in": "r²SCAN", "starting_structure": "a measured one from the Crystallography Open Database"}, "notes_on_the_results": {"notes": ["Band gap in TASK, by VASP, on the structure that r²SCAN gave: 7.88 eV, indirect, from a point near k = (0.24, 0.24, 0.05) to Γ. At their nearest, the two edges' k-points lie 0.26 Å⁻¹ apart. The least direct gap is 7.89 eV, at Γ. Here k is in the reciprocal axes of the conventional cell.", "Band gap in r²SCAN itself, by our DFT code in the ground state: 6.20 eV, indirect, from a point near k = (0.24, 0.24, 0.05) to Γ."]}, "run_times": {"this_calculation": ["VASP, TASK ground state and band-edge search (14 atoms, 4×4×4 k-mesh): 1.8 min on 16 vCPUs (AMD EPYC)."]}}